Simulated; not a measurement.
{"film": "CoSi", "face": "CoSi(100)", "precursor": "CoH(PF3)4", "co_reactants": ["SiH2Cl2"], "about": "A calculated cycle of thermal atomic layer deposition (ALD), in growth on one face of the film itself, so it says nothing of nucleation on another material. Its values are calculated, and use a measurement only where they say so. The precursor and the process may never have been tried, and volatility wasn't calculated. * marks an adsorbed species, (g) a gas and (s) a solid. Formulas show which atoms are joined, and no multiple bonds.", "caveat": "In rev-vdW-DF2's tests of this slab with Cl, CO and an adatom, a finer k-mesh than the energies' moved an energy of adsorption by up to 0.008 eV (0.5%), a wider cell (where the site was the same) by 0.005 eV (0.3%), and more held layers by 0.01 eV (0.7%), where the percentages are of those energies' mean size. The clean slab has no moment in rev-vdW-DF2, but r²SCAN+rVV10 has a magnetic state that is 20 meV an atom lower, which isn't used.", "series": ["Thermal ALD on CoSi(100) with SiH2Cl2, in which the metal's precursor changes", "Thermal ALD on CoSi(100) from CoH(PF3)4, in which the co-reactant changes", "Thermal ALD from CoH(PF3)4 and SiH2Cl2, in which the film or its face changes"], "conditions": "CoH(PF3)4 at 10 Pa for 2 s, then SiH2Cl2 at 100 Pa for 10 s, each followed by 5 s in vacuum.", "method": {"slab": "The slab was cut from the crystal at rev-vdW-DF2's lattice (a = 4.419 Å), and is 7.5 Å thick, with its lowest 50% of atoms held and Co and Si outermost. In rev-vdW-DF2 it had the lowest surface energy, by only 1 to 3%, of 29 endings of 6 low-index faces that aren't polar, each in its smallest cell, at chemical potentials midway between those of the film's equilibria with its two neighbouring solids.", "dft": "Plane-wave PAW DFT in our DFT code. Each adsorbed fragment and each step was calculated alone on a slab about 11 to 14 Å wide. Learned potentials proposed poses and paths, and rev-vdW-DF2 gave the structures and the adsorbates' harmonic vibrations. r²SCAN+rVV10, optB88-vdW and RPBE are single points on those. optB88-vdW is close kin to rev-vdW-DF2, so their agreement shows little. RPBE has no dispersion, and can leave a molecule unbound on those structures, which acts as a false barrier to its landing, so its kinetics means little for bulky precursors. r²SCAN+rVV10 would make this slab a magnet, so for states with a moment it ran without spin, and rev-vdW-DF2's change with spin was added. ", "network": "The steps were listed by rule: the loss of each ligand, the scissions of small fragments, chosen transfers of H and of ligands, and the ways to volatile products. A step outside that list may be faster. A metal complex or silane that any of our cycles doses is taken only in the pose in which it lands, even where a step makes it on the face. Some have a form that is lower by 0.2 to about 2 eV, so such a step can be far too slow.", "rates": "Harmonic transition-state theory, on the adsorbates' own modes less a saddle's lowest, with those under 50 cm⁻¹ raised to that, and ideal gases with their full entropy. There's no tunnelling, and equivalent paths count once. Diffusion and a molecule's landing in its adsorbed state are assumed to have no barrier. An atom joins or leaves a solid, with no barrier, as a bare adatom. On a flat face a lone one usually lies well above the solid, so the last ligand may leave more easily at a real step or island. A metal atom can also do so with one of the face's O, as at a kink, and in a further run with one halogen. Either can give etching, which may or may not be real. Where DFT's layers of a compound film's own elements, or of Al or Zn, gather into islands, atoms also pass straight between those and the solids, which can speed etching as well as growth, though a step's values are a lone adatom's. Other atoms first have to leave theirs.", "simulation": "Our own mean-field rate equations, with 15 sites a nm² and nothing fitted to measurements, ran from the clean face for up to 100 cycles. Residues can go on building up for thousands, so even a growth that isn't marked as still changing may later fall, or stop. By-products never return, one with a metal, Si or B but no C or H leaves no faster than its vapour pressure in that functional allows (where it isn't also a reactant, and the calculated solids and 100 Pa of O2 can make it up; RPBE's is often many powers of ten above the others', and can give false etching), and the face keeps its structure. In a cycle, residues stay on top and block the face, and a solid that their chemical potentials favour is only noted. The precursor was also run by itself, on the steps that all its cycles on this face share, and once more with its metal's carbides, nitrides, oxides and phosphides free to grow and one atomic layer of the film within reach. Any carbon of its own can also become graphite, with no barrier, in a third such run, and in no other. In those three its own O, and its N except on a nitride, are crowded as its other fragments are. No other solid has a surface of its own, so the model can miss the growth of an oxide that ends a real window. The cycles ended sooner only where they repeated exactly, or were very slow to integrate. Any others are marked as still changing if their deposit varied by over 5% plus 0.005 atoms a nm² in the last 30, unless they swing. A swing's mean can depend on the time steps. The metal and each calculated compound of the film's two elements can grow, with no barrier to nucleation or to mixing, though a bare metal atom reaches a compound only through its pure solid, and one atomic layer of the earlier film can react in each cycle, or in the whole of a reactant's run by itself. Many windows rest on that depth. Si or B that nothing takes up stays adsorbed, so its dose limits itself by assumption. Bare foreign adatoms that are under 1e-20 a site name no solid, unless the face also holds islands of them, or bare carbon chains.", "crowding": "A fragment's binding weakens as in DFT's layers of it, or of one with the same two or more atoms other than H, and steeply beyond the densest, which a small cell can make too sharp for a large ligand. Any other, and NH3, is raised by the layer's spreading pressure times its van der Waals footprint, and if it's volatile by at most its binding. Any attraction in DFT's layers is left out, unless single atoms gather into islands. A gas with a calculated vapour pressure counts as volatile above 1e-4 Pa, a sharp switch that can itself start or stop the growth. Only this cycle's own layers lend their curves, so another cycle on this face may crowd the same fragment differently. A molecule that may lie on top of the layer takes almost no room, so one that evaporates slowly can pile up past a layer. A metal complex's saddle is raised as its reactants are, and any other by the mean of its two sides. There are no hydrogen bonds between unlike species, so NH3 and H2O are hindered too much. In 5678 of our rev-vdW-DF2 calculations of a fragment or a saddle in a layer of another, made after this rule was chosen, the mean rise was 0.52 eV, and 0.80 eV by this rule, whose mean error was 0.50 eV (77% of the rises' mean size). 40% of those layers were of O, CO, Cl or F, and 75% on pure metals. A full layer can jam, since a step's products need their whole size in it, which can give a false lack of growth. Growth can be very sensitive to those sizes: making one residue 7% smaller cut one cycle's a hundredfold, and giving fragments that differ only in H their own sizes, in place of one, moved some onsets by over 200 K, in several functionals alike. The model also assumes that H crowds only H, that bare metal atoms crowd only each other, that a co-reactant's own O, N, halogen, Si, B, Al or Zn species crowd only each other (but for O beside a halide or oxide precursor), and that all the rest crowd each other. In DFT's layers those groups do crowd each other. The assumption stands in for a real layer's defects and for reactions on top of it, so the groups' amounts can add up to more than a real face holds. One further run has a single group."}, "checks_against_measurements": ["This model missed our pass mark against published processes (70% of each outcome right, and temperatures within 50 K, better than guessing their median and 75% in order). So did an earlier version, whose cases guided its changes. It ran at its own doses, on flat faces, and is fitted to no case, but wasn't built blind to any. Growth counted, self-limited or not, at any temperature that the paper tried, unless one foreign solid stayed favoured. The figures are rev-vdW-DF2's. Its new cases are too few for a pass. Of 6 processes that grew the metal, it grew it in 3, but all of those are just old cases with one more dose. In 6 that grew an oxide or a nitride, it grew no metal, but nothing else either. For 7 precursors, its temperatures of decomposition were a mean 219 K from the published ones (42% of the absolute temperature; +162 K with its sign), or 120 K (23%; +40 K) if their carbon can become graphite, against 85 K for guessing their median. Many of the published ones are only upper bounds, and one is disputed. On the old cases, which are no test of the changes, it grew the metal in 19 of the 24 that did (RPBE in 4, and rev-vdW-DF2 in 2 if every adsorbate crowds every other), and wrongly in 3 of the 11 that didn't. It was off by 78 K (16%; +58 K) in 18 lowest reported temperatures of growth, against 47 K for guessing, and by 267 K (50%; +255 K) in 8 of decomposition, or 126 K (24%; +37 K) with graphite, against 86 K. Temperatures outside 50 to 650 °C count as those ends, and without graphite 9 of the 15 precursors didn't decompose below 650 °C. Most of the processes that grew the metal burn the ligands of Ru, Rh or Ir, and none confirms the model's growth from a chloride, or of a silicide or an aluminide.", "Against the tabulated enthalpies of 26 whole reactions of 12 precursors (halides, carbonyls and RuO₄), for each molecule of precursor, the mean absolute error was 1.57 eV (47% of the mean size) in rev-vdW-DF2, 1.59 (47%) in r²SCAN+rVV10, 1.94 (57%) in optB88-vdW and 1.76 (52%) in RPBE. Every one was too far uphill in every method, so the methods' spread doesn't show this error. VASP repeated three of them in all but RPBE, and was a further 0.05 to 0.36 eV uphill (2% to 13% of the error). In rev-vdW-DF2, 93 differences between them of over 0.3 eV (5.1 on average) were 15% off, and 95% had the right sign. So rev-vdW-DF2 missed our pass mark (0.5 eV and 15%). For 3 that burn two precursors' ligands, the mean absolute error was 5.53 eV (8.9% of the mean size) in rev-vdW-DF2, 4.46 (7.1%) in r²SCAN+rVV10, 5.67 (9.1%) in optB88-vdW and 4.88 (7.8%) in RPBE. So rev-vdW-DF2 missed our pass mark (the same).", "Against 15 barriers of small molecules on Ru, Rh, Ir and NiAl, derived from measurements (three are those of functionals that match molecular beams, one of them RPBE), the mean absolute error was 0.41 eV (46% of the mean size) in rev-vdW-DF2, 0.50 (55%) in r²SCAN+rVV10, 0.35 (39%) in optB88-vdW and 0.16 (18%) in RPBE. On average rev-vdW-DF2 put the 7 from the gas 0.56 eV (77%) too low, the 5 splittings on the surface 0.29 eV (31%) too low and the 3 recombinations 0.28 eV (22%) too high. In rev-vdW-DF2, 29 differences between them of over 0.2 eV (0.87 on average) were 58% off, and 86% had the right sign. So rev-vdW-DF2 missed our pass mark (0.2 eV and 25%, with differences under 50% off and 85% right in sign). RPBE met it. Trends between faces are barely tested. No measured case had a halogen, a precursor or a large ligand, or was on Mo or a silicide.", "Against 9 binding energies of H, O and small molecules on Ru, Rh and Ir, derived from measurements, the mean absolute error was 0.33 eV (29% of the mean size) in rev-vdW-DF2, 0.49 (43%) in r²SCAN+rVV10, 0.33 (29%) in optB88-vdW and 0.29 (25%) in RPBE. In rev-vdW-DF2, all of them were too strong. RPBE's error is mostly that of NH₃ and two alkanes, which it binds too weakly or not at all. In rev-vdW-DF2, 7 differences between them of over 0.2 eV (0.61 on average) were 25% off, and 100% had the right sign. So rev-vdW-DF2 missed our pass mark (0.2 eV and 25%, with differences under 50% off and 85% right in sign). Trends between faces are barely tested. No measured case had a halogen, a precursor or a large ligand, or was on Mo or a compound."], "this_network": {"fragments": 60, "steps": {"with a saddle": 67, "with no saddle on their lowest proposed path": 8, "with an estimated top": 3, "dropped, since a fragment of theirs falls apart by itself": 2}, "layers": 11}, "how_steps_are_given": "Each functional's list is the reaction energy and the barrier (electronic, in eV), and log10 of the rate constant per second at 200, 300 and 400 °C. All are for the bare face, and count from reactants that lie apart, so crowding changes them. A rate is the constant times each reactant's coverage, and a landing's is for one site at its dose's pressure. The bonds and the prefactor are rev-vdW-DF2's, and the prefactor goes with the electronic barrier at 300 °C. The lists of fastest steps rank only scissions, chosen transfers and desorption, and not additions or most other reverse steps, which may be faster.", "cycle": {"simulation": "rev-vdW-DF2's at 400 °C", "outcome": "no growth of CoSi", "route": "A closed route for one unit of film, which doesn't run at any useful rate. It's pieced together from the commonest steps in any of that simulation's cycles, with a preference for taking up a co-reactant and for ordinary by-products.", "net": {"reaction": "CoH(PF3)4(g) + 3 SiH2Cl2(g) → CoSi(s) + 2 SiHCl3(g) + 4 PF3(g) + 5/2 H2(g)", "electronic energy, and free energy at 200, 300 and 400 °C with each gas at 1 bar, in eV": {"rev-vdW-DF2": [0.63, -2.68, -3.29, -3.9], "r²SCAN+rVV10": [1.56, -1.75, -2.36, -2.97], "optB88-vdW": [0.83, -2.48, -3.09, -3.7], "RPBE": [0.32, -2.99, -3.61, -4.21]}, "agreement": "The functionals agree on the sign at 300 °C, where they differ by up to 1.25 eV, or 40% of its mean size.", "by_other_methods": {"about": "Enthalpy at 298 K, partly from measurement. The gases and the solid's free atoms are in each method, in Gaussians, with rev-vdW-DF2's vibrations. The atoms condense by their elements' measured enthalpies of sublimation (CRC Handbook, 2000), and a compound forms from its elements in rev-vdW-DF2. It has no spin–orbit coupling, whose lowering of a heavy atom would put deposition further downhill. No rate or simulation uses it. Against the tabulated enthalpies of 12 reductions of gaseous halides and oxides by H₂, the mean absolute error was 0.46 eV (20% of the mean size) in ωB97M-V, 0.55 (23%) in ωB97M(2) and 0.35 (15%) in CCSD(T). So ωB97M-V missed our pass mark (0.5 eV and 15%). On the 26 reactions by which the slabs' methods were checked, the mean absolute error was 0.72 eV (21% of the mean size) in ωB97M-V, 0.85 (25%) in ωB97M(2) and 0.32 (9.4%) in CCSD(T). On the 3 that burn ligands, the mean absolute error was 1.68 eV (2.7% of the mean size) in ωB97M-V, 1.68 (2.7%) in ωB97M(2) and 0.32 (2.1%) in CCSD(T) (on the 1 that gave a value). No scored case had Rh or Ir. The double hybrid ωB97M(2) can break down on Ni and Co complexes: it gives 4.0 eV for Ni(CO)4 → Ni + 4 CO, over twice CCSD(T)'s 1.9. No scored case had Co.", "enthalpy_at_25_°C_eV": {"ωB97M-V": -0.64, "ωB97M(2)": 2.6}}}, "doses": [{"dose": "CoH(PF3)4", "sum": "CoH(PF3)4(g) + Si* → CoSi(s) + 4 PF3(g) + 1/2 H2(g)", "steps": [{"step": "CoH(PF3)4(g) → CoH(PF3)4*", "rev-vdW-DF2": [-0.72, 0.0, 3.6, 3.6, 3.5], "r²SCAN+rVV10": [-0.84, 0.0, 3.6, 3.6, 3.5], "optB88-vdW": [-0.95, 0.0, 3.6, 3.6, 3.5], "RPBE": [0.58, 0.58, -7.4, -6.2, -5.3]}, {"step": "CoH(PF3)4* → Co(PF3)4* + H*", "note": "Its lowest proposed path had no saddle. Any further barrier is the height of a pose on that path over the lowest one.", "rev-vdW-DF2": [-0.1, 0.28, 10.2, 10.8, 11.2], "r²SCAN+rVV10": [-0.19, 0.32, 9.7, 10.4, 10.9], "optB88-vdW": [-0.12, 0.26, 10.4, 11.0, 11.4], "RPBE": [0.02, 0.27, 10.2, 10.8, 11.3], "log10_prefactor": 13.2}, {"step": "Co(PF3)4* → Co(PF3)3* + PF3*", "note": "Its top isn't a converged saddle, but is held where a learned potential's was.", "rev-vdW-DF2": [-2.46, 0.22, 8.8, 9.2, 9.5], "r²SCAN+rVV10": [-2.76, 0.1, 10.0, 10.2, 10.4], "optB88-vdW": [-2.27, 0.28, 8.1, 8.7, 9.0], "RPBE": [-1.92, 0.64, 4.3, 5.5, 6.3], "log10_prefactor": 11.1}, {"step": "Co(PF3)3* → Co(PF3)2* + PF3*", "note": "Its lowest proposed path had no saddle. Any further barrier is the height of a pose on that path over the lowest one.", "rev-vdW-DF2": [-1.13, 0.13, 11.2, 11.5, 11.6], "r²SCAN+rVV10": [0.28, 9.7, 10.2, 10.6], "optB88-vdW": [-1.08, 11.2, 11.4, 11.6], "RPBE": [-1.4, 0.0, 12.6, 12.6, 12.6], "log10_prefactor": 12.6}, {"step": "Co(PF3)2* → Co(PF3)* + PF3*", "note": "Its lowest proposed path had no saddle. Any further barrier is the height of a pose on that path over the lowest one.", "rev-vdW-DF2": [-0.04, 0.02, 12.1, 12.1, 12.1], "r²SCAN+rVV10": [0.04, 0.15, 10.6, 10.9, 11.1], "optB88-vdW": [-0.04, 0.0, 12.4, 12.4, 12.4], "RPBE": [-0.11, 0.0, 12.7, 12.6, 12.6], "log10_prefactor": 12.3}, {"step": "Co(PF3)* → Co* + PF3*", "rev-vdW-DF2": [0.03, 0.45, 8.0, 8.8, 9.4], "r²SCAN+rVV10": [0.13, 5.8, 7.0, 7.9], "optB88-vdW": [0.01, 0.42, 8.4, 9.1, 9.7], "RPBE": [-0.07, 0.28, 9.8, 10.3, 10.7], "bonds_at_the_saddle": "Co–P 3.86 Å", "log10_prefactor": 12.8}, {"step": "PF3* → PF3(g)", "times": "4", "rev-vdW-DF2": [1.85, 1.85, -2.2, 1.0, 3.3], "r²SCAN+rVV10": [2.22, 2.22, -6.1, -2.2, 0.5], "optB88-vdW": [1.84, 1.84, -2.1, 1.1, 3.3], "RPBE": [1.29, 1.29, 3.8, 6.0, 7.5], "log10_prefactor": 17.3}, {"step": "2 H* → H2*", "times": "1/2", "rev-vdW-DF2": [-0.21, 0.22, 11.6, 12.0, 12.3], "r²SCAN+rVV10": [-0.26, 0.16, 12.2, 12.5, 12.7], "optB88-vdW": [-0.2, 0.26, 11.1, 11.6, 11.9], "RPBE": [-0.21, 0.26, 11.1, 11.6, 11.9], "bonds_at_the_saddle": "H–H 1.97 Å", "log10_prefactor": 13.9}, {"step": "H2* → H2(g)", "times": "1/2", "rev-vdW-DF2": [8.5, 9.6, 10.3], "r²SCAN+rVV10": [0.83, 0.83, 6.6, 8.0, 9.0], "optB88-vdW": [0.59, 0.59, 9.2, 10.2, 10.8], "RPBE": [0.44, 0.44, 10.8, 11.5, 11.9], "log10_prefactor": 15.3}, {"step": "Co* → Co(s)", "note": "r²SCAN+rVV10's energy is left out, since the adatom's borrowed change with spin wouldn't cancel against the solid's own. That functional's simulation still uses it.", "reaction_energy_eV": {"rev-vdW-DF2": -1.12, "optB88-vdW": -1.08, "RPBE": -0.96}}, {"step": "2 Co(s) + Si* → Co2Si(s)", "times": "1/2", "reaction_energy_eV": {"rev-vdW-DF2": -1.24, "r²SCAN+rVV10": -0.97, "optB88-vdW": -1.15, "RPBE": -1.14}}, {"step": "Co2Si(s) + Si* → 2 CoSi(s)", "times": "1/2", "reaction_energy_eV": {"rev-vdW-DF2": -0.94, "r²SCAN+rVV10": -0.9, "optB88-vdW": -0.84, "RPBE": -0.96}}]}, {"dose": "SiH2Cl2", "sum": "3 SiH2Cl2(g) → 2 SiHCl3(g) + 2 H2(g) + Si*", "steps": [{"step": "SiH2Cl2(g) → SiH2Cl2*", "times": "3", "rev-vdW-DF2": [-1.66, 0.0, 4.9, 4.9, 4.8], "r²SCAN+rVV10": [-1.88, 0.0, 4.9, 4.9, 4.8], "optB88-vdW": [-1.6, 0.0, 4.9, 4.9, 4.8], "RPBE": [-0.72, 0.0, 4.9, 4.9, 4.8]}, {"step": "SiH2Cl2* → SiHCl2* + H*", "times": "3", "rev-vdW-DF2": [-0.08, 0.3, 10.6, 11.1, 11.4], "r²SCAN+rVV10": [-0.15, 0.34, 10.2, 10.8, 11.2], "optB88-vdW": [0.06, 0.33, 10.3, 10.8, 11.2], "RPBE": [0.02, 0.32, 10.4, 10.9, 11.3], "bonds_at_the_saddle": "Si–H 2.65 Å", "log10_prefactor": 13.7}, {"step": "SiHCl2* → SiCl2* + H*", "times": "3", "rev-vdW-DF2": [0.27, 0.27, 10.7, 11.2, 11.6], "r²SCAN+rVV10": [0.32, 0.32, 10.1, 10.7, 11.2], "optB88-vdW": [0.25, 0.25, 10.8, 11.3, 11.7], "RPBE": [0.26, 0.26, 10.8, 11.3, 11.7], "bonds_at_the_saddle": "Si–H 2.22 Å", "log10_prefactor": 13.6}, {"step": "SiCl2* → SiCl* + Cl*", "rev-vdW-DF2": [-0.06, 0.23, 10.1, 10.5, 10.8], "r²SCAN+rVV10": [0.01, 0.23, 10.1, 10.5, 10.8], "optB88-vdW": [-0.06, 0.22, 10.2, 10.6, 10.9], "RPBE": [-0.01, 0.19, 10.5, 10.8, 11.1], "bonds_at_the_saddle": "Cl–Si 3.58 Å", "log10_prefactor": 12.5}, {"step": "SiCl* → Cl* + Si*", "rev-vdW-DF2": [0.03, 0.09, 11.6, 11.8, 11.9], "r²SCAN+rVV10": [-0.03, 0.1, 11.5, 11.7, 11.8], "optB88-vdW": [0.04, 0.09, 11.7, 11.8, 11.9], "RPBE": [-0.03, 0.09, 11.7, 11.8, 11.9], "bonds_at_the_saddle": "Si–Cl 3.07 Å", "log10_prefactor": 12.6}, {"step": "SiCl2* + Cl* → SiCl3*", "times": "2", "rev-vdW-DF2": [-0.05, 0.07, 12.1, 12.2, 12.3], "r²SCAN+rVV10": [0.08, 0.17, 11.0, 11.3, 11.5], "optB88-vdW": [-0.19, 0.0, 13.0, 13.1, 13.1], "RPBE": [-0.22, 0.0, 13.0, 13.1, 13.1], "bonds_at_the_saddle": "Cl–Si 2.69 Å", "log10_prefactor": 12.8}, {"step": "SiCl3* + H* → SiHCl3*", "times": "2", "note": "In DFT further bonds parted beyond its top.", "rev-vdW-DF2": [7.7, 8.7, 9.3], "r²SCAN+rVV10": [0.49, 0.49, 7.4, 8.4, 9.2], "optB88-vdW": [0.45, 0.6, 6.5, 7.6, 8.4], "RPBE": [0.65, 0.68, 5.5, 6.8, 7.7], "bonds_at_the_saddle": "Si–H 2.49 Å", "log10_prefactor": 12.8}, {"step": "SiHCl3* → SiHCl3(g)", "times": "2", "rev-vdW-DF2": [4.6, 6.6, 8.0], "r²SCAN+rVV10": [1.27, 1.27, 3.8, 6.0, 7.5], "optB88-vdW": [1.19, 1.19, 4.6, 6.6, 8.0], "RPBE": [-0.01, 0.0, 13.0, 13.1, 13.1], "log10_prefactor": 17.1}, {"step": "2 H* → H2*", "times": "2", "values": "as above"}, {"step": "H2* → H2(g)", "times": "2", "values": "as above"}]}]}, "competing_reactions": {"fastest_steps_of_each_reactant_and_ligand": {"CoH(PF3)4*": [{"step": "CoH(PF3)4* → CoH(PF3)4(g)", "rev-vdW-DF2": [0.72, 0.72, 10.2, 11.4, 12.3], "r²SCAN+rVV10": [0.84, 0.84, 8.9, 10.4, 11.4], "optB88-vdW": [0.95, 0.95, 7.7, 9.4, 10.5], "RPBE": [-0.58, 0.0, 13.0, 13.1, 13.1], "log10_prefactor": 17.7}, {"step": "CoH(PF3)4* → Co(PF3)4* + H*", "values": "as above"}, {"step": "CoH(PF3)4* + H* → Co(PF3)4* + H2*", "rev-vdW-DF2": [-0.31, 0.33, 9.9, 10.6, 11.0], "r²SCAN+rVV10": [-0.45, 0.44, 8.8, 9.6, 10.3], "optB88-vdW": [-0.32, 0.33, 10.0, 10.6, 11.1], "RPBE": [-0.18, 0.11, 12.3, 12.5, 12.7], "bonds_at_the_saddle": "Co–H 2.03 Å, H–H 0.94 Å", "log10_prefactor": 13.5}], "SiH2Cl2*": [{"step": "SiH2Cl2* → SiHCl2* + H*", "values": "as above"}, {"step": "SiH2Cl2* → SiH2Cl* + Cl*", "rev-vdW-DF2": [-0.2, 0.42, 8.5, 9.3, 9.9], "r²SCAN+rVV10": [-0.28, 8.1, 9.0, 9.6], "optB88-vdW": [-0.08, 0.41, 8.7, 9.4, 10.0], "RPBE": [-0.05, 0.38, 9.0, 9.7, 10.2], "bonds_at_the_saddle": "Si–Cl 2.92 Å", "log10_prefactor": 13.0}, {"step": "SiH2Cl2* → SiH2Cl2(g)", "rev-vdW-DF2": [1.66, 1.66, -0.3, 2.7, 4.7], "r²SCAN+rVV10": [1.88, 1.88, -2.5, 0.8, 3.2], "optB88-vdW": [1.6, 1.6, 0.4, 3.2, 5.2], "RPBE": [0.72, 0.72, 9.8, 11.0, 11.8], "log10_prefactor": 17.3}], "PF3*": [{"step": "PF3* → PF2* + F*", "rev-vdW-DF2": [0.28, 0.8, 4.3, 5.8, 6.8], "r²SCAN+rVV10": [0.3, 0.9, 3.3, 4.9, 6.1], "optB88-vdW": [0.25, 0.81, 4.2, 5.7, 6.7], "RPBE": [0.31, 0.91, 3.2, 4.8, 6.0], "bonds_at_the_saddle": "F–P 2.08 Å", "log10_prefactor": 12.8}, {"step": "PF3* → PF3(g)", "values": "as above"}]}, "the_precursor_alone": {"about": "One dose and purge of the precursor on the clean face at 400 °C, in rev-vdW-DF2's simulation.", "gases_given_off_less_taken_up_per_nm2": {"SiF4(g)": 3.2, "CoH(PF3)4(g)": -1.4, "SiHF3(g)": 0.94, "H2(g)": 0.21, "PF3(g)": 0.16, "SiF2(g)": 0.025}, "left_on_each_nm2": {"P*": 5.3, "Co*": 0.12, "SiF3*": 0.074}, "one_of_its_routes": "13/2 CoSi(s) + CoH(PF3)4(g) → 13/4 Co2Si(s) + Co(s) + 9/4 SiF4(g) + SiHF3(g) + 4 P*", "steps": [{"step": "CoH(PF3)4(g) → CoH(PF3)4*", "values": "as above"}, {"step": "CoH(PF3)4* → Co(PF3)4* + H*", "values": "as above"}, {"step": "Co(PF3)4* → Co(PF3)3* + PF3*", "values": "as above"}, {"step": "Co(PF3)3* → Co(PF3)2* + PF3*", "values": "as above"}, {"step": "Co(PF3)2* → Co(PF3)* + PF3*", "values": "as above"}, {"step": "Co(PF3)* → Co* + PF3*", "values": "as above"}, {"step": "PF3* → PF2* + F*", "times": "4", "values": "as above"}, {"step": "PF2* → PF* + F*", "times": "4", "rev-vdW-DF2": [-0.38, 0.36, 9.6, 10.2, 10.7], "r²SCAN+rVV10": [-0.29, 0.58, 7.2, 8.3, 9.0], "optB88-vdW": [-0.45, 0.33, 10.0, 10.6, 11.0], "RPBE": [-0.38, 0.39, 9.3, 10.0, 10.5], "bonds_at_the_saddle": "F–P 1.79 Å", "log10_prefactor": 13.4}, {"step": "PF* → F* + P*", "times": "4", "rev-vdW-DF2": [-1.05, 0.22, 10.3, 10.7, 10.9], "r²SCAN+rVV10": [-1.24, 0.23, 10.2, 10.6, 10.9], "optB88-vdW": [-1.0, 0.31, 9.3, 9.9, 10.3], "RPBE": [-0.99, 0.31, 9.3, 9.9, 10.3], "bonds_at_the_saddle": "F–P 1.81 Å", "log10_prefactor": 12.6}, {"step": "Co* → Co(s)", "values": "as above"}, {"step": "2 CoSi(s) → Co2Si(s) + Si*", "times": "13/4", "reaction_energy_eV": {"rev-vdW-DF2": 0.94, "r²SCAN+rVV10": 0.9, "optB88-vdW": 0.84, "RPBE": 0.96}}, {"step": "Si* + F* → SiF*", "times": "13/4", "rev-vdW-DF2": [-0.09, 0.63, 6.1, 7.2, 8.0], "r²SCAN+rVV10": [-0.15, 0.86, 3.6, 5.2, 6.3], "optB88-vdW": [-0.06, 0.61, 6.3, 7.4, 8.2], "RPBE": [-0.08, 0.68, 5.5, 6.8, 7.7], "bonds_at_the_saddle": "F–Si 1.86 Å", "log10_prefactor": 12.8}, {"step": "SiF* + F* → SiF2*", "times": "13/4", "rev-vdW-DF2": [-0.56, 0.15, 10.8, 11.0, 11.2], "r²SCAN+rVV10": [-0.45, 0.19, 10.3, 10.7, 10.9], "optB88-vdW": [-0.65, 0.16, 10.7, 11.0, 11.2], "RPBE": [-0.63, 0.24, 9.8, 10.3, 10.6], "bonds_at_the_saddle": "Si–F 2.15 Å", "log10_prefactor": 12.4}, {"step": "SiF2* + F* → SiF3*", "times": "13/4", "rev-vdW-DF2": [-0.52, 10.5, 10.8, 11.0], "r²SCAN+rVV10": [-0.57, 0.13, 10.6, 10.9, 11.0], "optB88-vdW": [-0.56, 10.5, 10.8, 11.0], "RPBE": [-0.53, 0.27, 9.1, 9.6, 9.9], "bonds_at_the_saddle": "F–Si 2.22 Å", "log10_prefactor": 12.0}, {"step": "SiF3* + H* → SiHF3*", "rev-vdW-DF2": [0.02, 0.21, 11.1, 11.5, 11.7], "r²SCAN+rVV10": [-0.07, 0.16, 11.6, 11.9, 12.1], "optB88-vdW": [0.06, 0.27, 10.4, 10.9, 11.3], "RPBE": [0.04, 0.22, 10.9, 11.3, 11.6], "bonds_at_the_saddle": "Si–H 2.23 Å", "log10_prefactor": 13.3}, {"step": "SiHF3* → SiHF3(g)", "rev-vdW-DF2": [1.18, 1.18, 4.1, 6.2, 7.6], "r²SCAN+rVV10": [1.43, 1.43, 1.4, 3.9, 5.7], "optB88-vdW": [1.15, 1.15, 4.4, 6.4, 7.8], "RPBE": [0.6, 0.6, 10.2, 11.2, 11.9], "log10_prefactor": 16.5}, {"step": "SiF3* + F* → SiF4*", "times": "9/4", "note": "Its top is the highest of several saddles.", "rev-vdW-DF2": [0.64, -3.5, -0.7], "r²SCAN+rVV10": [0.64, 1.57, -4.3, -1.4, 0.6], "optB88-vdW": [0.64, 1.51, -3.6, -0.8, 1.1], "RPBE": [0.45, 1.61, -4.8, -1.8, 0.3], "bonds_at_the_saddle": "F–Si 2.25 Å", "log10_prefactor": 12.4}, {"step": "SiF4* → SiF4(g)", "times": "9/4", "rev-vdW-DF2": [0.23, 0.23, 12.8, 13.1, 13.1], "r²SCAN+rVV10": [0.33, 0.33, 11.9, 12.2, 12.5], "optB88-vdW": [0.31, 0.31, 12.0, 12.4, 12.6], "RPBE": [-0.11, 0.0, 13.0, 13.1, 13.1], "log10_prefactor": 15.1}]}, "by_thermodynamics": {"about": "Each reactant's most favourable overall reaction by itself or with the film, whatever its rate, among the calculated solids and this network's gases, by rev-vdW-DF2's free energy at 300 °C.", "CoH(PF3)4": {"reaction": "3 CoSi(s) + CoH(PF3)4(g) → 4 CoP(s) + 3 SiF4(g) + 1/2 H2(g)", "electronic energy, and free energy at 200, 300 and 400 °C with each gas at 1 bar, in eV": {"rev-vdW-DF2": [-9.28, -10.98, -11.29, -11.61], "r²SCAN+rVV10": [-9.38, -11.08, -11.4, -11.71], "optB88-vdW": [-9.64, -11.34, -11.66, -11.97], "RPBE": [-8.66, -10.36, -10.67, -10.99]}, "agreement": "The functionals agree on the sign at 300 °C, where they differ by up to 0.99 eV, or 9% of its mean size."}, "SiH2Cl2": {"reaction": "1/2 CoSi(s) + SiH2Cl2(g) → 1/2 CoSi2(s) + 1/2 SiCl4(g) + H2(g)", "electronic energy, and free energy at 200, 300 and 400 °C with each gas at 1 bar, in eV": {"rev-vdW-DF2": [-0.19, -0.37, -0.4, -0.44], "r²SCAN+rVV10": [-0.21, -0.4, -0.43], "optB88-vdW": [-0.33, -0.36, -0.39], "RPBE": [-0.03, -0.21, -0.24, -0.27]}}}, "decomposition_in_the_gas": {"method": "Single points in Gaussian bases in our DFT code, on PBE0-D3(BJ) structures, for the single steps that a search with the learned potential OrbMol-v2 found likeliest. Saddles have transition-state theory's rates, and bonds that break without one a ceiling, from rejoining at every collision. The rates are for 10 Pa of the vapour in 100 Pa of N2, and are forward ones alone, so less is lost where the products rejoin. Surfaces, chains and routes of several steps aren't counted, and can be far faster. Against 5 measured rates of silanes' and aluminium alkyls' eliminations at high pressure, the rates were off by a mean factor of 18.1 in ωB97M-V, 19.8 in PBE0-D3(BJ) and 86.0 in r²SCAN-D4. As free-energy barriers, in ωB97M-V, 8 differences between them of over 0.2 eV (0.68 on average) were 29% off, and 100% had the right sign. So ωB97M-V missed our pass mark (tenfold, with differences under 50% off and 85% right in sign). No transition metal's rate was checked, nor the slowing at low pressure. These rates aren't in the simulation.", "CoH(PF3)4": {"fastest_at_400_°C": "CoH(PF3)4 → CoH(PF3)3 + PF3", "log10 of a ceiling on the calculated channels' forward rate per second at 200, 300 and 400 °C": {"ωB97M-V": [-0.3, 3.3, 5.7], "PBE0-D3(BJ)": [-1.5, 2.3, 5.0], "r²SCAN-D4": [-3.6, 0.6, 3.5], "ωB97M(2)": [-6.0, -1.4, 1.8], "CCSD(T)": [-2.4, 1.6, 4.3]}}, "SiH2Cl2": {"fastest_at_400_°C": "SiH2Cl2 → SiHCl + HCl", "log10 of the calculated channels' forward rate per second at 200, 300 and 400 °C": {"ωB97M-V": [-18.9, -13.3, -9.4], "PBE0-D3(BJ)": [-17.4, -12.1, -8.4], "r²SCAN-D4": [-18.2, -12.7, -8.9], "ωB97M(2)": [-19.7, -14.0, -10.0], "CCSD(T)": [-19.3, -13.6, -9.7]}}}}, "simulated_growth": {"about": "Simulated every 25 °C. Growth is the metal's atoms a nm² in the last cycle, and counts from 0.15. It's unlimited, as in chemical vapour deposition, if it's over 30 or if a dose of the precursor by itself still deposits over a quarter as much after 200 to 1,900 s of it, on the shared steps, which lack any traps or routes that this cycle's add. That deposit may then still be changing, by tenfold or more. What one reactant deposits otherwise is named at about that share, and etching is a net loss of the metal. Such rates assume an endless supply of gas. Self-limited growth needn't be saturated, since the cycle may clear the residues that stop a reactant by itself. A window is where growth is self-limited, the metal's share of the deposit is within 9 at.% of the film's, the precursor doesn't go on depositing with its residues, and no foreign solid is named. One is named only if it's favoured at the end of every dose (in unlimited growth, of the precursor's), among the elements and the incomplete set of compounds, nearly all binary, that were calculated. The face also has to hold over one atom a nm² of each of its foreign elements, even if only in whole ligands, so a solid may be favoured within a window too. Of several, the one that gains most for each of its atoms is named, though another may be more stable. Where the cycles swing, and no solid passes that test in all of them, one that passes it in over half of them is named. All four functionals put every checked deposition from a halide, a carbonyl or RuO4 too far uphill, by about half of its enthalpy's mean size, so a lack of growth, or etching, may be false even where they agree.", "doubt": "Any metal from the precursor by itself grows at this compound face's rates, though it would soon cover the face, so such growth may be false. ", "rev-vdW-DF2": {"°C": [100, 150, 200, 250, 300, 350, 400], "Co in a cycle": [0, 0, 0, 0, 0, 0, 0], "Si in a cycle": [0, 0, 0, 0, 0, 0.0051, 0.008], "Co from the precursor alone": [0, 0, 0.0088, 0.016, 0, 0, 0], "still_changing_in_the_last_cycle": "500 to 650 °C", "at_400_°C_where_the_cycles_give_no_growth": {"left_on_each_nm2": {"Si*": 14, "P*": 6.2}, "most_limiting_step": "None was found within a few cycles, but making PF3* → PF3(g) ten times faster both ways helps later. Over the last 20 of 200 more cycles the mean growth is 0.0034 with that haste, and 0.0019 without. No other step was followed so long."}}, "r²SCAN+rVV10": {"°C": [100, 150, 200, 250, 300, 350, 400], "Co in a cycle": [0, 0, 0, 0, 0, 0, 0], "Si in a cycle": [0, 0, 0, 0, 0, 0, 0], "Co from the precursor alone": [0, 0, 0, 0, 0, 0, 0], "at_400_°C_where_the_cycles_give_no_growth": {"left_on_each_nm2": {"Si*": 14, "P*": 5.5}, "most_limiting_step": "The face is still slowly filling with P, of which the doses remove less than they bring."}}, "optB88-vdW": {"°C": [100, 150, 200, 250, 300, 350, 400], "Co in a cycle": [0, 0, 0, 0.006, 0.0098, 0.015, 0.022], "Si in a cycle": [0, 0, 0.0069, 0.012, 0.02, 0.03, 0.044], "Co from the precursor alone": [0.0092, 0.027, 0.037, 0.02, 0.01, 0.015, 0.022], "the same if its residues can form solids": [0.007, 0.011, 0.021, 0, 0, 0.018, 0.051], "still_changing_in_the_last_cycle": "275 to 650 °C", "at_400_°C_where_the_cycles_give_no_growth": {"left_on_each_nm2": {"Si*": 13, "P*": 7.1}, "most_limiting_step": "CoH(PF3)4* → Co(PF3)4* + H*, in the dose and purge of CoH(PF3)4. Its barrier on the bare face is 0.26 eV. Made ten times faster both ways, it raises the growth a few cycles later from 0.021 to 0.14, the most of 23 tried that pile up no residue. Over the last 20 of 200 more cycles the mean growth is 0.027 with that haste, and 0.01 without."}}, "RPBE": {"°C": [100, 150, 200, 250, 300, 350, 400], "Co in a cycle": [0, 0, 0, 0, 0, 0, 0], "Si in a cycle": [0, 0, 0, 0, 0, 0, 0], "Co from the precursor alone": [0, 0, 0, 0, 0, 0, 0], "at_400_°C_where_the_cycles_give_no_growth": {"left_on_each_nm2": {"Si*": 13}, "most_limiting_step": "CoH(PF3)4* → Co(PF3)4* + H*, in the dose and purge of CoH(PF3)4. Its barrier on the bare face is 0.27 eV. Made ten times faster both ways, it raises the growth a few cycles later from 1.8e-06 to 1.6e-05, the most of 24 tried that pile up no residue. Over the last 20 of 200 more cycles the mean growth is 1.6e-05 with that haste, and 1.8e-06 without."}}, "rev-vdW-DF2, if every adsorbate crowds every other": {"50 to 100 °C": "no growth of CoSi", "125 to 150 °C": "no growth of CoSi, with solid SiP favoured", "175 to 325 °C": "no growth of CoSi", "350 to 575 °C": "no growth of CoSi, with solid SiP favoured", "600 to 650 °C": "no growth of CoSi, with solid SiP favoured; the precursor by itself deposits more if its residues can form Co2P"}, "rev-vdW-DF2, if a metal atom can join or leave the film with one halogen, as at a kink": {"50 to 525 °C": "no growth of CoSi", "550 to 650 °C": "no growth of CoSi; the precursor by itself deposits more if its residues can form Co2P"}}, "one_simulated_cycle": {"about": "Cycle 100 of rev-vdW-DF2's simulation at 400 °C, on each nm². Only the largest amounts are given.", "doses": [{"dose": "CoH(PF3)4", "gases_given_off_less_taken_up": {"PF3(g)": 0.014}, "left_after_its_purge": {"Si*": 14, "P*": 6.2}, "change_in_solids": {}}, {"dose": "SiH2Cl2", "gases_given_off_less_taken_up": {"SiH2Cl2(g)": -460, "H2(g)": 460, "SiCl2(g)": 460, "HCl(g)": 0.025}, "left_after_its_purge": {"Si*": 14, "P*": 6.2}, "change_in_solids": {}}]}, "simulated_window_up_to_400_°C": {"rev-vdW-DF2": "none", "r²SCAN+rVV10": "none", "optB88-vdW": "none", "RPBE": "none", "agreement": "No functional has one.", "rev-vdW-DF2, if every adsorbate crowds every other": "none", "rev-vdW-DF2, if a metal atom can join or leave the film with one halogen, as at a kink": "none"}}